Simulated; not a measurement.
{"material": "amorphous Al₆₁Ta₃₀Zr₉ oxide", "family": "amorphous high-κ oxides", "design": {"base": "Al", "second": "Zr", "second_percent": 9, "third": "Ta", "third_percent": 30, "fourth": null, "fourth_percent": 0, "nitrogen": 0}, "nominal_atomic_percent": {"Al": 21.44, "O": 64.85, "Ta": 10.54, "Zr": 3.16}, "method": "One cell of this glass, which learned potentials quenched from the melt and DFT then relaxed. One cell's values scatter about the glass's. Springs kept the hot anions from pairing. So fast a quench leaves more disorder than a real glass has, and the composition may really crystallise or unmix. VASP then calculated the cells in r²SCAN+rVV10 at one k-point, without spin. A cell counts as relaxed if no force is over 0.15 eV/Å. A learned potential proposes how the ions follow a strain or a field, and directions in which it slides are pinned. That can leave one cell's modulus a fifth too high. The moduli are Voigt's averages, an upper bound. Neighbours are counted within 1.32 times the cation's usual distance to its three nearest anions, and their means are over the cations. The mean bond length averages each kind of bond's median. The formation energy is from the elements' crystals and molecules, whose runs had their own cutoff and k-meshes, with no correction. The electrons' responses are plain r²SCAN's. The spectrum is of independent electrons on a finer mesh, with the empty bands raised by HSE06's shift. Tauc's line is fitted where α is 30,000 to 200,000 per cm, and no gap is given where it ends well below the cells' lowest transitions. The index is at 633 nm, from ε∞ in a finite field, with that spectrum's dispersion.", "check_against_measurements": {"summary": "Against measurements on dense films and bulk glasses of oxides and oxynitrides, this method's mean error, and its root-mean-square error in a change, were: density 1% low and 5% (45 cases); Young's modulus 18% low and 21% (29 cases); index 1% high and 3% (34 cases); dielectric constant κ 3% low and 37% (76 cases); Tauc gap 13% low and 23% (31 cases, and 1 with no value). Over amorphous materials of all sorts, they were 1% high and 2% for 50 bond lengths, and 1% high and 13% for 53 coordination numbers. No formation energy or thermal conductivity was compared.", "properties": {"density": {"bar": "met", "least_change_taken_as_resolved": "12%"}, "Young's modulus": {"bar": "missed, with an error in a change of 21% (23% among films), against a bar of 11% and 64% for predicting no change", "least_change_taken_as_resolved": "26%"}, "refractive index": {"bar": "missed, with an error in a change of 4.1% among films, against a bar of 3.5% and 19% for predicting no change", "least_change_taken_as_resolved": "7%"}, "dielectric constant κ": {"bar": "missed, with an error in a change of 37% (45% among films), against a bar of 15% and 90% for predicting no change", "least_change_taken_as_resolved": "57%"}, "Tauc gap": {"bar": "missed, with an error in a change of 23%, against a bar of 9% and 39% for predicting no change", "least_change_taken_as_resolved": "26%"}, "mean bond length": {"bar": "missed, with an error in a change of 2.7% among films, against a bar of 2% and 22% for predicting no change", "least_change_taken_as_resolved": "4%"}, "mean coordination number": {"bar": "missed, with an error in a change of 13% (15% among films), against a bar of 10% and 69% for predicting no change", "least_change_taken_as_resolved": "17%"}}}, "atoms_in_the_cell": {"Al": 22, "O": 64, "Ta": 10, "Zr": 3}, "density_g_per_cm3": 5.17, "youngs_modulus_gpa": 137.14, "mean_coordination": 5.0, "mean_bond_length_angstrom": 1.891, "formation_energy_ev_per_atom": -3.174, "bulk_modulus_gpa": 102.663, "shear_modulus_gpa": 53.681, "failures": [], "structure_from_the_learned_potential": {"cubic_cell_side_angstrom": 10.643, "positions_angstrom": {"Al": [[0.634, 6.993, 3.128], [1.944, 9.169, 4.833], [9.021, 7.952, 1.662], [7.286, 1.874, 6.583], [3.349, 2.753, 0.93], [10.234, 1.453, 8.085], [9.364, 2.077, 4.084], [5.905, 3.059, 1.772], [6.153, 1.318, 3.946], [3.708, 2.959, 4.242], [6.266, 7.863, 2.255], [7.146, 10.635, 1.292], [0.035, 7.722, 9.261], [2.486, 1.914, 8.56], [10.361, 10.225, 2.334], [1.808, 1.13, 3.306], [1.11, 2.923, 5.955], [2.331, 9.083, 7.781], [2.205, 7.381, 0.186], [6.524, 4.345, 4.855], [4.892, 9.002, 10.565], [4.745, 3.716, 7.226]], "O": [[8.721, 2.142, 7.513], [3.184, 2.069, 2.544], [0.309, 9.426, 5.335], [1.002, 6.23, 9.81], [4.406, 10.551, 9.876], [1.189, 8.748, 10.223], [6.729, 2.899, 8.994], [2.531, 1.679, 10.388], [10.112, 3.039, 5.339], [3.672, 4.017, 5.824], [2.004, 7.43, 4.384], [5.645, 3.311, 3.638], [3.056, 4.852, 3.643], [7.155, 4.259, 1.52], [5.059, 2.21, 0.333], [4.183, 2.221, 8.106], [7.747, 1.659, 4.821], [6.331, 3.388, 6.37], [4.456, 4.125, 1.482], [1.804, 6.681, 1.82], [9.504, 3.055, 2.613], [2.021, 2.331, 4.633], [3.613, 8.21, 8.63], [5.345, 8.319, 6.223], [7.333, 7.898, 3.622], [3.305, 8.857, 0.725], [2.979, 9.638, 6.233], [2.155, 3.72, 8.799], [5.942, 10.224, 4.292], [5.887, 9.371, 1.382], [10.549, 0.885, 3.502], [0.891, 8.114, 7.708], [4.849, 5.223, 8.125], [10.372, 2.742, 9.368], [9.172, 7.59, 8.29], [3.601, 6.319, 0.11], [8.254, 4.557, 4.401], [6.677, 1.43, 2.239], [2.419, 10.207, 3.583], [7.414, 7.307, 1.037], [4.641, 1.548, 4.986], [6.889, 7.04, 7.621], [3.38, 6.631, 6.51], [4.87, 6.88, 2.554], [1.118, 4.671, 6.364], [9.275, 4.798, 7.402], [8.974, 6.871, 5.66], [7.083, 0.422, 10.226], [9.435, 7.767, 10.577], [6.108, 5.961, 5.274], [1.055, 0.204, 1.309], [9.933, 10.426, 8.117], [2.117, 10.637, 8.692], [7.591, 5.438, 9.626], [1.155, 1.856, 7.311], [8.694, 9.904, 1.732], [9.664, 4.509, 0.149], [5.856, 7.907, 9.592], [10.517, 8.509, 2.611], [1.951, 4.002, 0.9], [9.594, 6.307, 2.368], [0.438, 5.638, 4.31], [6.175, 0.674, 7.352], [7.885, 9.256, 6.099]], "Ta": [[7.718, 7.218, 9.546], [8.909, 4.603, 1.87], [4.926, 7.043, 7.767], [3.6, 5.746, 1.895], [5.713, 1.346, 9.355], [0.965, 4.316, 10.03], [7.12, 7.626, 5.488], [2.303, 10.347, 10.614], [9.691, 5.09, 5.572], [2.412, 5.663, 5.3]], "Zr": [[4.933, 10.348, 5.918], [9.761, 8.997, 6.777], [8.542, 3.764, 8.923]]}}, "structure_relaxed_by_dft": {"cubic_cell_side_angstrom": 10.593, "positions_angstrom": {"Al": [[0.696, 6.951, 3.011], [1.959, 9.026, 4.912], [8.959, 7.903, 1.714], [7.205, 1.818, 6.517], [3.323, 2.755, 0.927], [10.149, 1.423, 8.04], [9.348, 2.011, 4.065], [5.86, 3.066, 1.703], [6.152, 1.316, 3.875], [3.72, 3.011, 4.166], [6.248, 7.92, 2.318], [7.176, 0.059, 1.237], [10.572, 7.67, 9.27], [2.418, 1.904, 8.539], [10.339, 10.178, 2.387], [1.934, 1.043, 3.327], [1.098, 2.896, 5.904], [2.197, 8.985, 7.902], [2.387, 7.331, 10.488], [6.519, 4.352, 4.78], [4.933, 9.037, 0.003], [4.744, 3.702, 7.171]], "O": [[8.632, 2.1, 7.474], [3.263, 2.025, 2.539], [0.294, 9.253, 5.246], [1.009, 6.198, 9.731], [4.328, 10.502, 9.844], [1.194, 8.736, 10.177], [6.635, 2.907, 8.91], [2.455, 1.67, 10.375], [10.049, 3.049, 5.283], [3.678, 4.047, 5.775], [2.12, 7.387, 4.237], [5.648, 3.332, 3.574], [3.051, 4.798, 3.588], [7.125, 4.257, 1.459], [5.008, 2.211, 0.277], [4.107, 2.233, 8.048], [7.723, 1.606, 4.777], [6.336, 3.4, 6.305], [4.416, 4.119, 1.48], [1.846, 6.672, 1.676], [9.434, 2.903, 2.545], [2.05, 2.343, 4.595], [3.341, 7.957, 8.801], [5.267, 8.333, 6.198], [7.417, 7.902, 3.596], [3.349, 8.783, 0.746], [2.888, 9.409, 6.382], [2.099, 3.696, 8.763], [5.85, 10.151, 4.153], [5.91, 9.417, 1.418], [10.587, 0.823, 3.609], [0.802, 7.995, 7.691], [4.838, 5.22, 8.062], [10.29, 2.692, 9.334], [9.06, 7.569, 8.289], [3.715, 6.188, 0.061], [8.247, 4.573, 4.266], [6.674, 1.471, 2.176], [2.801, 10.265, 4.033], [7.331, 7.315, 1.05], [4.686, 1.634, 4.955], [6.788, 7.035, 7.583], [3.324, 6.629, 6.498], [4.849, 6.946, 2.58], [1.106, 4.643, 6.312], [9.252, 4.762, 7.373], [8.878, 6.833, 5.674], [7.03, 0.395, 10.109], [9.359, 7.741, 10.572], [6.074, 5.97, 5.164], [1.3, 0.144, 1.618], [9.902, 10.337, 8.07], [2.072, 0.007, 8.693], [7.526, 5.42, 9.578], [1.116, 1.827, 7.257], [8.707, 9.926, 1.715], [9.587, 4.467, 0.174], [5.766, 7.952, 9.52], [10.493, 8.467, 2.595], [1.904, 3.962, 0.931], [9.605, 6.254, 2.32], [0.468, 5.692, 4.306], [6.032, 0.671, 7.263], [7.837, 9.264, 6.065]], "Ta": [[7.632, 7.209, 9.541], [8.853, 4.535, 1.941], [4.832, 7.039, 7.759], [3.608, 5.785, 1.875], [5.66, 1.327, 9.208], [0.917, 4.29, 10.009], [7.029, 7.652, 5.476], [2.335, 10.285, 0.024], [9.66, 5.087, 5.546], [2.419, 5.632, 5.251]], "Zr": [[4.612, 10.324, 5.629], [9.688, 8.905, 6.733], [8.47, 3.744, 8.888]]}}, "run_times": ["melt and quench on the learned potential PET-MAD-S 1.6 (with VASP's single points, to correct its pressure), 6 runs (99 to 102 atoms): 6,418 to 7,974 s each on 4 vCPUs (AMD EPYC, Intel Xeon).", "r²SCAN+rVV10 relaxation in VASP, 6 runs (99 to 102 atoms): 288 to 785 s each on 16 vCPUs (AMD EPYC, Intel Xeon).", "r²SCAN response to a field in VASP, 4 runs (99 to 102 atoms): 819 to 1,382 s each on 16 vCPUs (AMD EPYC, Intel Xeon).", "r²SCAN+rVV10 force constants in VASP, 4 runs (99 to 102 atoms): 507 to 552 s each on 16 vCPUs (AMD EPYC).", "r²SCAN+rVV10 elastic constants in VASP, 6 runs (99 to 102 atoms): 771 to 1,147 s each on 16 vCPUs (AMD EPYC, Intel Xeon).", "HSE06 levels in VASP, 4 runs (99 to 102 atoms): 159 to 299 s each on 16 vCPUs (AMD EPYC, Intel Xeon).", "r²SCAN optical spectrum in VASP, 4 runs (99 to 102 atoms): 409 to 680 s each on 16 vCPUs (AMD EPYC, Intel Xeon)."]}